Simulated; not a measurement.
{"formula": "ZrTiGe", "space_group": "P4/nmm", "property": "relaxed structure and formation energy", "method": {"name": "r²SCAN", "program": "dft", "known_error": "On alloys and other crystals with few anions or none in our tests, it missed measured formation enthalpies by 0.05 eV per atom and volumes by 1.5% on average. Its competing phases and elements may have used any of our builds. Put on one zero, their energies agreed within 0.13 meV per atom in nine of ten, but about one magnetic run in fifty ended in another state."}, "notes": ["A learned potential took the relaxation's first steps, and DFT finished it. No distortion of lower symmetry was looked for, except any that an order of spins or orbitals brings, so the crystal may be unstable against one.", "The hull is built from a list of measured and predicted phases of these elements, in the same method. Most of those were relaxed by a learned potential and then loosely by DFT, which in a few left the potential's cell as it was.", "In our tests the cohesive energies of 22 transition metals missed by 0.4 eV per atom on average, and a compound carries its elements' errors in proportion.", "The states at the Fermi level are averaged over about 0.1 eV.", "The formation energy is relative to ω-Zr (lower in r²SCAN than its usual form), ω-Ti (lower in r²SCAN than its usual form) and diamond Ge.", "r²SCAN can give a metal moments that are too large, or that the real one lacks, and can choose the wrong order."], "caution": "Some of these results are doubtful; see the notes after them.", "structure": {"origin_choice": 2, "cell": {"a": 3.834, "c": 7.442}, "sites": [["Zr", "2c", 0.25, 0.25, 0.359], ["Ti", "2a", 0.75, 0.25, 0], ["Ge", "2c", 0.25, 0.25, 0.741]], "relaxed_in": "r²SCAN", "before_relaxation": {"source": "a calculated one from the Alexandria database", "space_group": "P4/nmm", "origin_choice": 2, "cell": {"a": 3.834, "c": 7.461}, "sites": [["Zr", "2c", 0.25, 0.25, 0.3578], ["Ti", "2a", 0.75, 0.25, 0], ["Ge", "2c", 0.25, 0.25, 0.7403]]}}, "values": {"formation_energy_eV_per_atom": -0.831, "energy_above_hull_meV_per_atom": 0, "cohesive_energy_eV_per_atom": 5.58, "band_gap_eV": 0.0, "states_at_fermi_level_per_eV_per_atom": 0.45, "unenhanced_sommerfeld_coefficient_mJ_per_K2_per_mol_of_atoms": 1.05, "density_g_per_cm3": 6.43, "volume_Å3_per_atom": 18.23, "magnetic_order": "antiferromagnetic", "kind_of_order_is_decided_in_this_method": true, "net_moment_μB_per_formula_unit": 0.0, "dimensions_of_bonding": 3, "is_polar": false, "nearest_neighbours_Å": {"Ti–Ti": 2.71, "Ti–Ge": 2.72, "Zr–Ge": 2.81}, "neighbours": {"Zr": "5 Ge (4 at 2.81 and 1 at 2.84 Å), 4 Ti at 3.29 Å and 4 Zr at 3.43 Å", "Ti": "4 Ti at 2.71 Å, 4 Ge at 2.72 Å and 4 Zr at 3.29 Å [distorted cuboctahedron]", "Ge": "4 Ti at 2.72 Å and 5 Zr (4 at 2.81 and 1 at 2.84 Å)"}, "shortest_distances_of_other_pairs_Å": {"Ge–Ge": 3.83}, "lowest_mixture_of_other_formulas": [{"formula": "Zr3Ti2Ge3", "space_group": "P6_3/mcm", "share_of_atoms": 0.667, "formation_energy_eV_per_atom": -0.871, "structure_is_from": "OQMD"}, {"formula": "ZrTi2Ge", "space_group": "Cmcm", "share_of_atoms": 0.333, "formation_energy_eV_per_atom": -0.619, "structure_is_from": "Alexandria"}], "energy_above_that_mixture_meV_per_atom": -44}, "notes_on_the_results": {"notes": ["Learned potentials relaxed some other structures of this formula and put them higher, and DFT didn't calculate them, so one may still be lower. The nearest is in space group P-62m, and is estimated to lie about 20 meV per atom higher.", "The relaxed crystal is itself among the listed phases, one from our own calculations.", "A non-collinear magnetic order, of which none was calculated, is likely to be lower.", "In its magnetic order, a distortion strains the crystal by up to 0.3% and shifts atoms by up to 0.02 Å, which is averaged out in the structure that is given."]}, "run_times": {"relaxation_and_ground_state": ["The learned potential PET-MAD, first guess at the structure, which DFT may not use (6 atoms): 11 s on 4 vCPUs (Intel Xeon).", "r²SCAN single point, 12 runs: from 7 s (6 atoms, 294 k-points, light settings) to 38 s (6 atoms, 1,024 k-points, spin-polarised) on 4 vCPUs (Intel Xeon), summing to 3.7 min.", "r²SCAN single point, 7 runs (spin-polarised): from 7 s (12 atoms, 150 k-points, light settings) to 2.4 min (24 atoms, 256 k-points) on 16 vCPUs, summing to 3.9 min.", "r²SCAN relaxation, 2 runs (spin-polarised, 5 steps): 10 s (6 atoms, 384 k-points) and 84 s (24 atoms, 96 k-points) on 16 vCPUs (Intel Xeon).", "r²SCAN single point, 2 runs (spin-polarised, light settings): 64 s (12 atoms, 196 k-points) and 67 s (6 atoms, 294 k-points) on 4 vCPUs (Intel Xeon).", "r²SCAN single point with band energies (24 atoms, 256 k-points, bands at 126 k-points, spin-polarised): 78 s on 16 vCPUs (AMD EPYC).", "Together these used 2.2 vCPU-hours."]}}